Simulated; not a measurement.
{"formula": "Pb6B10O21", "space_group": "P-1", "property": "point defect", "of": {"defect": "O vacancy", "site": ["O", "2i", 0.3519, 0.4227, 0.2002]}, "method": {"name": "DD-RSH-CAM supercell at one k-point, with the atoms held where r²SCAN left them after a search in PBEsol, and corrected for its size", "program": "VASP 6.6.1, with our DFT code for the band gap and the permittivities, and pydefect 0.10.1 for the correction", "known_error": "Seven anion vacancies' levels were 0.2 eV from measured ones on average."}, "notes": ["VASP then ran DD-RSH-CAM on four of the defect's structures and on the perfect cell, with the atoms held. Those are the states that were stable in r²SCAN or might become so, and the hybrid hasn't tested any other charge. The valence-band top is the perfect cell's highest level, moved by r²SCAN's step from its k-point to the true top, and the gap of 5.5 eV is DD-RSH-CAM's by our DFT code. These values leave out spin–orbit coupling, which narrows the ground state's gap by 0.22 eV. DD-RSH-CAM's share of exact exchange falls from 100% at short range to 27% at long range, which is the inverse of the crystal's electronic permittivity, and is half way between at 0.4 Å.", "In our tests on nine oxides of Zn, Cd or main-group metals, DD-RSH-CAM's gap was always wider than the measured one, by 0.7 eV on average. So this gap may be too wide, and levels may lie nearer one edge or both than is given.", "The remaining notes are on the crystal's structure and ground state.", "The gap in r²SCAN is typically 20 to 30% too narrow, by our tests.", "With spin–orbit coupling a gap in r²SCAN is usually too narrow, so it needn't be nearer the real one than the gap without."], "caution": "Some of these results are doubtful; see the notes after them.", "values": {"host_band_gap_eV": 5.52, "stable_charges": [2, 0], "further_charges_may_be_stable": true, "transition_levels": [{"charges": "+2/0", "above_valence_band_eV": 4.06, "below_conduction_band_eV": 1.46}]}, "structure": {"cell": {"a": 6.848, "b": 7.007, "c": 11.185, "alpha": 82.92, "beta": 78.3, "gamma": 61.16}, "sites": [["Pb", "2i", 0.0344, 0.7608, 0.5898], ["Pb", "2i", 0.241, 0.2638, 0.064], ["Pb", "2i", 0.3438, 0.1433, 0.6986], ["B", "2i", 0.1674, 0.5344, 0.2979], ["B", "2i", 0.2179, 0.869, 0.9451], ["B", "2i", 0.2768, 0.8255, 0.2415], ["B", "2i", 0.4444, 0.5672, 0.796], ["B", "2i", 0.4727, 0.3291, 0.4272], ["O", "1a", 0, 0, 0], ["O", "2i", 0.0312, 0.4816, 0.7112], ["O", "2i", 0.1135, 0.7674, 0.2938], ["O", "2i", 0.2328, 0.0375, 0.2379], ["O", "2i", 0.2455, 0.4286, 0.4179], ["O", "2i", 0.2604, 0.6828, 0.8919], ["O", "2i", 0.3519, 0.4227, 0.2002], ["O", "2i", 0.3717, 0.6641, 0.6739], ["O", "2i", 0.3737, 0.9359, 0.9455], ["O", "2i", 0.4475, 0.7778, 0.471], ["O", "2i", 0.4989, 0.6697, 0.2001]], "relaxed_in": "r²SCAN", "starting_structure": "a measured one from the Crystallography Open Database"}, "ground_state": {"method": "r²SCAN", "program": "our DFT code", "energy_above_hull_meV_per_atom": 1, "magnetic_order": "none"}, "notes_on_the_results": {"notes": ["Charges from +2 to 0 were calculated, in a supercell of 111 atoms whose images lie 11.9 Å apart. There, at one mean-value k-point, away from Γ, VASP relaxed nine defect structures with PBEsol, and then, with r²SCAN, the best at each charge that the defect held. A relaxation stops, often at its first step in the second functional, once it is predicted to gain under 4 meV more in the first or 8 meV in the second, and that gain is counted. One that runs out of steps may have up to 50 meV left. The size correction (after Kumagai and Oba) uses a static permittivity taken as 10.6 to 19.3 by axis. In our DFT code's perturbation theory with r²SCAN a polar vibration is too near zero in frequency to fix the permittivity, and that vibration is taken as real and very soft. Of three sites it is on the one that is lowest at a charge of +2, by 0.66 and 1.82 eV in PBEsol. Its other charges were started only there, and on another site its levels may differ. Of the eleven sites that O has, only three were calculated.", "As the Fermi level rises through the gap, the defect's charge goes from +2 to 0. (+2/0) lies 4.06 eV above the valence-band top and 1.46 eV below the conduction-band bottom. It takes more than one electron at once, but there the charge +1 lies 0.09 eV higher, so near that a negative U isn't shown. No negative state was found to be stable in the gap.", "Counting from the valence-band top, the study from r²SCAN's energies, in HSE06's gap of 4.4 eV, has (+2/0) at 3.05 eV. That puts (+2/0) 1.31 eV below HSE06's conduction-band bottom.", "At a charge of +2, its 2 nearest B (at first 1.44 Å away) move by 0.3 to 0.5 Å outwards. At a charge of 0, its 2 nearest B (at first 1.44 Å away) move about 0.2 Å inwards.", "No run was made at a negative charge, since the search stops where PBEsol shows no level of the defect's own for more electrons, so such a state isn't ruled out."]}, "run_times": {"this_property": ["Our DFT code, r²SCAN DFPT permittivity and Born charges with their ground state (37 atoms, 24 k-points, further k-points of its own for the field's response): 33 s on 16 vCPUs (Intel Xeon).", "Our DFT code, RPA@r²SCAN dielectric matrix at one q-point with its ground state (37 atoms, 4 k-points, 1,920 empty bands, 150 eV screening cutoff): 1.9 min on 16 vCPUs (AMD EPYC).", "Our DFT code, DD-RSH-CAM single point (37 atoms, 18 k-points): 3.4 min on 16 vCPUs (Intel Xeon).", "Our DFT code, DD-RSH-CAM's screened stand-in single point with band energies (37 atoms, 18 k-points, bands at 3 k-points): 4.1 min on 16 vCPUs (Intel Xeon).", "Our DFT code, r²SCAN single point (37 atoms, 24 k-points): 6 s on 16 vCPUs (AMD EPYC).", "Our DFT code, HSE06 single point with band energies (37 atoms, 18 k-points, bands at 3 k-points): 3.5 min on 16 vCPUs (AMD EPYC).", "Our DFT code, r²SCAN single point with band energies (37 atoms, 48 k-points, bands at 4 k-points): 16 s on 16 vCPUs (AMD EPYC).", "Our DFT code, r²SCAN DFPT Γ-point phonons, permittivity and Born charges with their ground state (37 atoms, 24 k-points, further k-points of its own for the field's response): 2.1 min on 16 vCPUs (Intel Xeon).", "pydefect, finite-size charge corrections, 14 runs: 2 to 8 s each on 4 vCPUs, summing to 39 s.", "Its runs, timed or not, include those on the perfect crystal, and the semilocal search for the defect's structures."]}}